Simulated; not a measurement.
{"formula": "C24H20I2N4O10", "space_group": "P-1", "property": "band gap", "method": {"name": "HSE06, without phonons or spin–orbit coupling, but for the values that name the coupling", "program": "dft", "known_error": ""}, "notes": ["HSE06's band edges were sought on its k-mesh, at points where the ground state's bands lie at or near their edges, and where its own levels pointed to a narrower gap. So a place that symmetry doesn't fix is usually taken from those bands, and is only rough.", "The change that spin–orbit coupling makes to the gap is from HSE06 made self-consistent with it.", "Coordinates of k are in the reciprocal axes of the conventional cell."], "values": {"band_gap_eV": 2.2, "gap_type": "indirect, but nearly direct", "valence_top_at": "zone-boundary point k = (0.5, 0, 0)", "conduction_bottom_at": "near k = (0.31, 0.37, −0.04)", "least_direct_gap_eV": 2.22, "least_direct_gap_at": "near k = (0.23, 0.3, 0.05)", "band_gap_with_spin_orbit_eV": 2.15, "least_direct_gap_with_spin_orbit_eV": 2.17}, "structure": {"cell": {"a": 6.349, "b": 7.374, "c": 13.648, "alpha": 98.3, "beta": 100.55, "gamma": 92.41}, "sites": [["C", "2i", 0.0151, 0.4109, 0.4889], ["C", "2i", 0.0276, 0.7247, 0.2822], ["C", "2i", 0.0327, 0.5991, 0.7663], ["C", "2i", 0.0646, 0.3205, 0.9915], ["C", "2i", 0.1135, 0.4269, 0.7587], ["C", "2i", 0.1499, 0.6458, 0.0385], ["C", "2i", 0.1704, 0.7248, 0.5496], ["C", "2i", 0.1841, 0.3756, 0.2642], ["C", "2i", 0.2154, 0.4674, 0.0305], ["C", "2i", 0.2453, 0.7031, 0.3155], ["C", "2i", 0.3227, 0.5283, 0.3059], ["C", "2i", 0.4005, 0.8636, 0.3605], ["H", "2i", 0.0341, 0.1406, 0.716], ["H", "2i", 0.1157, 0.1816, 0.9848], ["H", "2i", 0.1756, 0.3627, 0.4992], ["H", "2i", 0.1646, 0.0315, 0.3948], ["H", "2i", 0.2454, 0.9887, 0.6008], ["H", "2i", 0.2412, 0.2392, 0.2544], ["H", "2i", 0.2819, 0.4108, 0.7849], ["H", "2i", 0.3818, 0.4404, 0.0547], ["H", "2i", 0.4276, 0.1327, 0.4204], ["H", "2i", 0.491, 0.5127, 0.3323], ["O", "2i", 0.1063, 0.9101, 0.8223], ["O", "2i", 0.1147, 0.8912, 0.5801], ["O", "2i", 0.3566, 0.6861, 0.552], ["O", "2i", 0.3746, 0.7381, 0.8231], ["O", "2i", 0.4021, 0.1519, 0.6334], ["N", "2i", 0.181, 0.7602, 0.8071], ["N", "2i", 0.3225, 0.0199, 0.394], ["I", "2i", 0.3771, 0.8681, 0.0947]], "relaxed_in": "r²SCAN+rVV10", "starting_structure": "a measured one from the Crystallography Open Database"}, "ground_state": {"method": "r²SCAN+rVV10", "program": "dft", "energy_above_hull_meV_per_atom": 327, "band_gap_eV": 1.49, "band_gap_with_spin_orbit_eV": 1.45, "magnetic_order": "none"}, "notes_on_the_results": {"notes": ["The remaining notes are on the crystal's structure and ground state.", "Its volume ends 6% smaller than in the measured structure from which it began. The calculation leaves out thermal and zero-point expansion."]}, "run_times": {"this_property": ["HSE06 single point with band energies (60 atoms, 18 k-points, bands at 9 k-points): 26 s on 32 vCPUs (AMD EPYC).", "HSE06 single point with band energies (60 atoms, 9 k-points, bands at 3 k-points): 31 s on 16 vCPUs (Intel Xeon).", "HSE06+SOC single point with band energies (60 atoms, 9 k-points, bands at 3 k-points): 81 s on 32 vCPUs (AMD EPYC).", "Together these used 65 vCPU-minutes."]}}